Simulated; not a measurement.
{"formula": "Mg2Ir5GeB2", "space_group": "P4/mbm", "property": "surface energy and work function", "of": {"face": "(1 1 0)", "termination": "half a plane of Ge, with MgIr2 at 0.96 Å beneath it as cut"}, "method": {"name": "r²SCAN on a slab", "program": "dft", "known_error": "In our r²SCAN tests, work functions were 0.2 eV too low on average and up to 0.7 (37 faces of 16 crystals), and five elements' mean surface energies within 21% of measurement; compounds' are untested."}, "notes": ["The surface stress is rough: in our test on one face of a metal, it went from 0.8 to 1.9 N/m with the mesh and the thickness.", "The cut leaves half of one plane on each side, and a face that ends in a whole plane can have very different values.", "The cut breaks 20.6 Ir–Ge (2.57 Å), 20.6 Mg–Ir (2.81 Å), 10.3 Ir–Ir (2.99 Å) and 5.1 Mg–B (2.66 Å) bonds per nm², for the two new faces together.", "The slab is bare and stoichiometric. A learned potential (PET-OMat) chose its cut and starting positions, from which r²SCAN relaxed it. A reconstruction may have been missed, and no other thickness was tried.", "The values leave out spin–orbit coupling."], "values": {"surface_energy_J_per_m2": 1.67, "work_function_eV": 4.56, "tensile_surface_stress_averaged_over_directions_N_per_m": 2.8, "outer_atoms_move_out_from_slab_middle_A": {"Ge": -0.16}}, "structure": {"cell": {"a": 9.407, "c": 2.92}, "sites": [["Mg", "4g", 0.175, 0.675, 0], ["Ir", "2c", 0, 0.5, 0.5], ["Ir", "8j", 0.0727, 0.213, 0.5], ["Ge", "2a", 0, 0, 0], ["B", "4g", 0.375, 0.875, 0]], "relaxed_in": "r²SCAN", "starting_structure": "a calculated one from the Materials Project", "slab": {"atoms": 80, "thickness_A": 13.3, "surface_cell": {"a": 5.84, "b": 13.3, "gamma": 90.0}}}, "ground_state": {"method": "r²SCAN", "program": "dft", "energy_above_hull_meV_per_atom": 0, "magnetic_order": "none"}, "run_times": {"this_property": ["The learned potential PET-OMat, first guess at the structure, which DFT may not use (20 atoms): 10 s on 4 vCPUs (Intel Xeon).", "The learned potential PET-OMat, screening and relaxations of candidate slabs, 3 runs (at most 112 atoms): from 39 s (1 face) to 2.4 min (9 faces) on 16 vCPUs (AMD EPYC), summing to 4.0 min.", "r²SCAN relaxation in a fixed cell, 4 runs (cell with vacuum): from 73 s (40 atoms, 52 k-points, 4 steps) to 3.3 min (60 atoms, 26 k-points, 8 steps) on 16 vCPUs (AMD EPYC), summing to 8.2 min.", "r²SCAN single point, 7 runs: from 41 s (20 atoms, 798 k-points) to 2.0 min (60 atoms, 57 k-points, cell with vacuum) on 16 vCPUs (AMD EPYC), summing to 9.8 min.", "Together these used 5.9 vCPU-hours.", "These runs were for 4 cuts of its faces together."]}}